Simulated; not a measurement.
{"property": "capture of carriers at a defect's level", "host": "α-Al₂O₃", "formula": "Al2O3", "space_group": "R-3c", "defect": "C on a site of Al next to Y on a site of Al", "symbol": "C_Al–Y_Al", "level": "(+2/+1)", "series": ["Capture at the levels of C_Al–Y_Al in α-Al₂O₃", "Capture at the (+2/+1) level of C_Al in α-Al₂O₃, alone and with a neighbouring defect", "Capture at the (+2/+1) level of Y_Al in α-Al₂O₃, alone and with a neighbouring defect"], "method": "Every value is calculated by DFT, and not measured, in our plane-wave PAW DFT code. Each is under its method's name: the screened hybrid HSE06; DD-r²SCAN, which is r²SCAN with a share of 1/ε∞ = 0.322 of unscreened exact exchange; the middle-range hybrid HISS; or plain r²SCAN, whose gap is too narrow. The cell has 190 sites, on r²SCAN's lattice, with one mean-value k-point and smooth cutoffs centred on 510 eV (HSE06 and HISS) and 540 eV (DD-r²SCAN and r²SCAN). Each charge's start came from a search of many sites, shapes and spins in r²SCAN and HSE06, on an earlier build. HSE06 relaxed those starts. To find two states that a downhill path joins, one charge's structure is then given the other charge and relaxed. Each method relaxed both states at those spins, and followed each along the line through the minima, with closed shells kept unpolarised. Lower electronic states were searched for at both minima's structures, and not at the other points. The points take a looser SCF tolerance than the default, which moved a test's energy by under 0.2 meV. Where the carrier leaves its orbital on the defect, the difference of the two curves is extended as a straight line. Levels have Kumagai and Oba's correction (Phys. Rev. B 89, 195205), and count from that method's own band edges. The ions beyond the cell are added, as a second vibration that a point charge displaces, to the relaxation energies, Huang–Rhys factors, light, barriers and cross-sections. Cross-sections follow Alkauskas, Yan and Van de Walle (Phys. Rev. B 90, 075202), on each method's anharmonic curves. All take HSE06's electron–phonon coupling with the bands within 26 meV of the edge, uncorrected for the cell's charge, and a point charge's Sommerfeld factor at HSE06's harmonic mean mass. That analysis is by our own code. There is no spin–orbit coupling, dispersion term, vibrational entropy or narrowing of the gap by vibrations.", "lab_check": {"result": "This kind missed most of the marks that were set before it was compared with measurements. Only its levels passed. The figures are HSE06's, mostly for Si, Ge and GaN, and no gate oxide or silicon nitride was checked.", "levels": "Passed in HSE06 and DD-r²SCAN, and missed in the other two. 55 of 57 were found, and missed by 0.13 eV on average (10% of the gap), and by up to 0.67. DD-r²SCAN's missed by 0.13, HISS's by 0.18 and r²SCAN's by 0.28. Differences within a host missed by 0.14 eV, which is 90% of their mean size, though those over 0.2 eV had the right sign in 93% of pairs. The only three in oxides (Ga₂O₃ and ZnO) were all about 0.4 eV too shallow (34 to 71% of their depth). HSE06's gaps of GaN and AlN are 8% too narrow, and the other hybrids' 5 to 16% too wide. Oxides' gaps may be further off.", "relaxation_energies": "Missed. 20 were too large by 0.17 eV on average (53% of the measured mean), as an offset and not a factor, and the other hybrids' were larger still. In GaN about 0.07 eV of that comes from how the measured ones are defined. Changes within a host were good to 28%, and those over 0.1 eV had the right sign in 96% of pairs. Ten phonon energies were 37% too low, largely as they leave out the ions beyond the cell.", "light": "Missed. All 16 energies were too low, by 0.45 eV on average (17%; DD-r²SCAN's missed by 12% and HISS's by 11%) and by up to 1.3 in ZnO, though changes over 0.2 eV within a host all had the right sign. Ten widths in GaN were within 11% on average, but their order was unreliable.", "cross_sections": "Missed badly. 30 of 44 got a value. The 16 that release under three times their relaxation energy were off by a median factor of 10, and by up to 10⁵. The other 14 were off by a median factor of about 6,000, and by up to 10¹⁰ or more, nearly all too low, as were all 7 at attractive centres.", "barriers": "Missed. The cross-sections' own had a value for only 11, which missed by 0.02 eV on average, or as much as their size. Of the 16 classical barriers on the curves, 8 were under 0.1 eV, and the rest were 0.12 to 2.3 eV. So a high barrier or a small cross-section here doesn't show that the real capture is slow."}, "known_error": "A random sample, of 69 levels of 25 defects, was repeated in HSE06 in a cell about twice as large, at one k-point. In gaps over 2 eV the levels moved by 0.3% of the gap on average, the relaxation energies by 1.5% of their mean and the barriers by 5% of theirs. In narrower gaps those were 1.3%, 7% and 27%, the last mostly in a few cases. Cross-sections typically moved under twofold, but at worst by over 10⁵ (in Ge). By the later, fuller set of those repeats, about one in nine distances between the minima, and one in seven Huang–Rhys factors, moved by 10% or more. Searching 26 crossings in all coordinates changed their barriers by about 20% of their mean, and lowered 5 by over 0.1 eV. In a small cell, VASP's HSE06 repeated 172 sums of the two relaxation energies to 0.3% of their mean in the wider gaps, and to 0.5% in the narrower. In one more it ended in another electronic state, and was 55% higher. A barrier that rests on an extended curve is rough. Searching 61 defects again, with three times the random moves, found a lower state at 7 of their 183 stable charges (4%).", "definitions": "Q is the mass-weighted distance along the straight line from the higher charge's minimum (x = 0) to the lower's (x = 1). A charge's relaxation energy is its energy at the other's structure above its own minimum. Its phonon energy is from the cell's curvature along Q about that minimum, and its Huang–Rhys factor counts the phonons in its relaxation. A barrier on the curves is the least classical energy at which the two states meet, with the carrier at its band's edge. Tunnelling or a crossing off the line can make a real activation energy far lower, and a repulsive centre's field adds to it. Marcus's is (released − λ)²/4λ, for the mean relaxation energy λ, where the two are within twofold. A capture is inverted if it releases more than the final charge's relaxation energy. Light's energies are vertical ones, between the level and that band's edge. They're given where they lie in the gap and both charges keep the carrier on the defect, and don't show that it glows. A width is at half height, for a Gaussian. It takes one vibration along the line for all those in the cell, and so is narrower than they would give wherever soft and stiff ones both take part. A cross-section is for direct capture by many phonons alone, into one final structure, and is the coefficient over √(3kT/m), with the density-of-states mass. It leaves out capture through excited or hydrogen-like states, other vibrations, Auger capture and light, so a real one can be far larger. The carrier is taken to be in its band, though many oxides trap holes by themselves. A host's atom between the sites, with an empty site beside it, has sometimes just swung aside by about 1 Å, with its bonds whole. A small v is a vacancy.", "notes_with_values_in_HSE06_unless_they_name_another_method": ["Some of these results are doubtful; see the notes after them."], "band_gap_eV": {"HSE06": 8.11, "DD-r²SCAN": 10.15, "HISS": 9.45, "r²SCAN": 7.15}, "level_above_valence_band_eV": {"HSE06": 0.8, "DD-r²SCAN": 1.81, "HISS": 1.26, "r²SCAN": 0.23}, "distance_between_the_minima_u½Å": {"HSE06": 1.78, "DD-r²SCAN": 1.82, "HISS": 1.82, "r²SCAN": 1.36}, "longest_move_of_an_atom_Å": {"HSE06": 0.2, "DD-r²SCAN": 0.18, "HISS": 0.17, "r²SCAN": 0.15}, "part_of_each_relaxation_energy_from_ions_beyond_the_cell_eV": 0.39, "states": [{"charge": 2, "net_spin_μB": 1, "structure_in_HSE06": "One C lies 0.89 Å from a 6-fold site of Al, with 3 O at 1.28 to 1.29 Å. One Y lies 0.33 Å from a 6-fold site of Al, with 6 O at 2.01 to 2.38 Å. Those two atoms are 3.10 Å apart.", "relaxation_energy_eV": {"HSE06": 1.12, "DD-r²SCAN": 1.45, "HISS": 1.43, "r²SCAN": 0.78}, "phonon_energy_meV": {"HSE06": 51, "DD-r²SCAN": 56, "HISS": 56, "r²SCAN": 47}, "Huang_Rhys_factor": {"HSE06": 18.0, "DD-r²SCAN": 23.0, "HISS": 22.0, "r²SCAN": 12.0}}, {"charge": 1, "net_spin_μB": 0, "structure_in_HSE06": "One C lies 0.91 Å from a 6-fold site of Al, with 3 O at 1.29 Å. One Y lies 0.31 Å from a 6-fold site of Al, with 6 O at 1.99 to 2.38 Å and 1 C at 3.12 Å. Those two atoms are 3.12 Å apart.", "relaxation_energy_eV": {"HSE06": 1.61, "DD-r²SCAN": 1.76, "HISS": 1.77, "r²SCAN": 1.14}, "phonon_energy_meV": {"HSE06": 56, "DD-r²SCAN": 60, "HISS": 60, "r²SCAN": 58}, "Huang_Rhys_factor": {"HSE06": 25.0, "DD-r²SCAN": 26.0, "HISS": 26.0, "r²SCAN": 17.0}}], "electron_capture": {"reaction": "C_Al–Y_Al(+2) + e⁻ → C_Al–Y_Al(+1)", "centre": "attractive", "energy_released_eV": {"HSE06": 7.31, "DD-r²SCAN": 8.34, "HISS": 8.18, "r²SCAN": 6.92}, "barrier_on_the_curves_eV": {"HSE06": "over 2.5", "DD-r²SCAN": "over 2.5", "HISS": "over 2.5", "r²SCAN": "over 2.5"}, "Marcus's_barrier_eV": {"HSE06": "over 2.5", "DD-r²SCAN": "over 2.5", "HISS": "over 2.5", "r²SCAN": "over 2.5"}, "emitted_light_eV": {"HSE06": 5.7, "DD-r²SCAN": 6.57, "HISS": 6.42, "r²SCAN": 5.79}, "its_width_at_0_K_eV": {"HSE06": 0.81, "DD-r²SCAN": 0.83, "HISS": 0.83, "r²SCAN": 0.73}, "absorbed_light_that_frees_the_carrier_eV": {"DD-r²SCAN": 9.79}, "doubts_on_the_cross_section": "In HSE06 the capture releases over three times its relaxation energy, where one vibration gives far too little, and other routes usually take over. An attractive centre often captures much faster through its hydrogen-like states.", "direct_multiphonon_cross_section_at_300_K_cm²": {"HSE06": "under 1e-24", "DD-r²SCAN": "under 1e-24", "HISS": "under 1e-24", "r²SCAN": "under 1e-24"}, "in_HSE06": {"coupling_eV_per_u½Å": 0.028, "coupling_taken_at": "C_Al–Y_Al(+1)", "Sommerfeld_factor_at_300_K": 20.0}}, "hole_capture": {"reaction": "C_Al–Y_Al(+1) + h⁺ → C_Al–Y_Al(+2)", "centre": "repulsive", "energy_released_eV": {"HSE06": 0.8, "DD-r²SCAN": 1.81, "HISS": 1.26, "r²SCAN": 0.23}, "barrier_rests_on_an_extended_curve_in": "DD-r²SCAN and HISS", "barrier_on_the_curves_eV": {"HSE06": 0.04, "DD-r²SCAN": 0.0, "HISS": 0.02}, "Marcus's_barrier_eV": {"HSE06": 0.06, "DD-r²SCAN": 0.01, "HISS": 0.02, "r²SCAN": 0.14}, "emitted_light_eV": {"DD-r²SCAN": 0.36}, "absorbed_light_that_frees_the_carrier_eV": {"HSE06": 2.41, "DD-r²SCAN": 3.58, "HISS": 3.03, "r²SCAN": 1.37}, "direct_multiphonon_cross_section_at_300_K_cm²": {"HSE06": 1.9e-17, "DD-r²SCAN": 2.8e-17, "HISS": 1.8e-17, "r²SCAN": 6.3e-19}, "its_range_among_the_hybrids_in_decades": 0.2, "in_HSE06": {"coupling_eV_per_u½Å": 0.057, "coupling_taken_at": "C_Al–Y_Al(+2)", "Sommerfeld_factor_at_300_K": 0.0013, "coefficient_at_300_K_cm³_per_s": 1.5e-10, "cross_section_cm²": {"150 K": 2.5e-18, "450 K": 4.5e-17}, "its_activation_energy_near_300_K_eV": 0.06}}, "agreement_between_methods": {"the_level_lies": {"in the gap's lower half": "HSE06, DD-r²SCAN, HISS and r²SCAN"}, "the_lower_barrier_on_the_curves_is": {"the hole's": "HSE06, DD-r²SCAN, HISS and r²SCAN"}, "the_electron's_capture_is": {"inverted": "HSE06, DD-r²SCAN, HISS and r²SCAN"}, "the_hole's_capture_is": {"not inverted": "HSE06, HISS and r²SCAN", "inverted": "DD-r²SCAN"}, "range_of_λ_among_the_hybrids_as_percent_of_its_mean": 16}, "atoms_in_HSE06": {"orbital_that_takes_the_carrier": "By Löwdin's projections at x = 0.5 and one k-point, which can make like atoms differ, it has 52% on O9 (mostly p), 18% on O13 (mostly p) and 12% on O4 (mostly p), and 23% on the half of the atoms that is furthest from the defect.", "bonds_and_near_distances_that_change_most_Å_from_+2_to_+1": ["O9–O13 2.33 → 2.61", "Al3–O9 2.012 → 1.873", "Al2–O12 1.922 → 2.036", "Al3–O10 1.895 → 2.003", "O13–Al4 2.055 → 1.948", "Al2–O9 1.855 → 1.755", "O2–Al1 2.329 → 2.258"], "columns": "atom | place at x = 0, in Å from the defect's middle | move to x = 1, in Å | moments at x = 0 and 1, in μB | Bader charges likewise", "nearest_atoms": ["C1 | -0.01 -1.31 0.83 | -0.02 0.00 0.02 | 0.00 0.00 | 2.40 2.40", "Y1 | 0.01 1.31 -0.83 | -0.02 0.02 0.01 | 0.00 0.00 | 2.23 2.22", "O1 | -0.65 -0.20 0.88 | -0.02 0.01 0.01 | 0.00 0.00 | -1.40 -1.40", "O2 | -0.66 -2.42 0.78 | -0.03 0.01 0.06 | 0.01 0.00 | -1.41 -1.42", "O3 | 1.28 -1.31 0.85 | -0.02 0.01 0.02 | 0.00 0.00 | -1.41 -1.42", "O4 | 0.90 -0.36 -1.52 | 0.03 0.09 0.00 | 0.06 0.00 | -1.55 -1.59", "O5 | -1.97 1.57 -1.41 | -0.02 0.01 0.00 | 0.00 0.00 | -1.65 -1.66", "O6 | 1.01 3.06 -1.42 | 0.01 0.00 -0.01 | 0.00 0.00 | -1.65 -1.65", "O7 | 1.46 1.52 0.89 | 0.00 0.01 0.01 | 0.00 0.00 | -1.67 -1.68", "O8 | -0.82 2.68 0.87 | -0.01 0.01 0.01 | 0.00 0.00 | -1.68 -1.68", "O9 | 0.87 -2.75 -1.65 | -0.13 0.04 0.14 | 0.62 0.00 | -1.15 -1.70", "O10 | -0.96 0.13 -3.54 | 0.00 -0.01 0.02 | 0.00 0.00 | -1.72 -1.72", "O11 | 1.60 1.38 -3.53 | 0.02 0.01 -0.02 | 0.00 0.00 | -1.72 -1.73", "Al1 | -2.51 -2.65 2.18 | 0.01 0.00 -0.01 | 0.00 0.00 | 2.58 2.58", "Al2 | 2.40 -2.73 -0.60 | -0.12 0.01 -0.07 | 0.01 0.00 | 2.59 2.59", "Al3 | -0.05 -1.31 -2.72 | 0.04 -0.06 0.13 | 0.01 0.00 | 2.59 2.59", "O12 | 3.71 -2.61 0.80 | -0.01 -0.01 -0.01 | 0.00 0.00 | -1.72 -1.72", "O13 | 1.43 -4.02 -3.52 | 0.00 -0.06 -0.10 | 0.22 0.00 | -1.55 -1.72", "Al4 | -0.08 -4.00 -4.91 | 0.03 -0.02 0.03 | 0.00 0.00 | 2.59 2.59"]}, "curves_in_HSE06": {"columns": "x | Q in u½Å | the cell's energy in eV above its own minimum, of C_Al–Y_Al(+2) | of C_Al–Y_Al(+1). Brackets mark a point that the curve leaves out, as one charge's electrons are changing their state there or before it, and a dash one that wasn't obtained.", "points": ["-1.52 | -2.71 | 2.615 | 7.910", "-1.13 | -2.02 | 1.411 | 5.630", "-0.76 | -1.35 | 0.611 | 3.786", "-0.39 | -0.69 | 0.156 | 2.347", "0.00 | 0.00 | 0.000 | 1.212", "0.25 | 0.44 | 0.059 | 0.680", "0.50 | 0.89 | 0.223 | 0.302", "0.75 | 1.33 | 0.458 | 0.075", "1.00 | 1.78 | 0.720 | 0.000", "1.34 | 2.38 | 1.102 | 0.140", "1.71 | 3.03 | (1.657) | 0.600", "2.08 | 3.70 | – | 1.400", "2.47 | 4.39 | – | 2.601"]}, "host_crystal": {"primitive_cell_Å": ["-4.7596 0.0000 0.0000", "2.3798 -4.1219 0.0000", "-2.3798 1.3740 4.3321"], "supercell_matrix": [[-2, -3, -1], [0, 2, -1], [3, 0, -1]], "nearest_image_Å": 12.7, "means_over_directions_in_r²SCAN": {"optical_permittivity": 3.1, "static_permittivity": 10.1, "mean_longitudinal_optical_phonon_meV": 108}, "masses_of_one_band_and_valley_in_HSE06": {"electron": {"density_of_states": 0.38, "harmonic_mean": 0.38}, "hole": {"density_of_states": 2.1, "harmonic_mean": 0.9}}}, "notes_on_the_results": {"notes_with_values_in_HSE06_unless_they_name_another_method": ["In DD-r²SCAN and HISS the carrier changes its orbital on the defect between the minima. The curves keep to one orbital, so barriers beyond that change are less sure."]}, "run_times": ["HSE06 relaxation and search for lower electronic states in our DFT code, 3 runs (190 atoms): 19 to 24 s each on one H100.", "HSE06 in our DFT code: both charges' relaxations, the points of both curves, and the searches for lower electronic states (190 atoms): 154 s on one H100.", "HSE06 relaxation of the perfect supercell, and band edges in the primitive cell, in our DFT code (190 atoms): 22 s on one H200.", "HSE06 electron–phonon couplings with the band edges in our DFT code (190 atoms): 105 s on one H100.", "DD-r²SCAN in our DFT code: both charges' relaxations, the points of both curves, and the searches for lower electronic states (190 atoms): 246 s on one H100.", "DD-r²SCAN relaxation of the perfect supercell, and band edges in the primitive cell, in our DFT code (190 atoms): 14 s on one H200.", "HISS in our DFT code: both charges' relaxations, the points of both curves, and the searches for lower electronic states (190 atoms): 234 s on one H100.", "HISS relaxation of the perfect supercell, and band edges in the primitive cell, in our DFT code (190 atoms): 28 s on one H200.", "r²SCAN in our DFT code: both charges' relaxations, the points of both curves, and the searches for lower electronic states (190 atoms): 581 s on 32 vCPUs (Intel Xeon 6975P-C).", "r²SCAN relaxation of the perfect supercell, and band edges in the primitive cell, in our DFT code (190 atoms): 12 s on 32 vCPUs (AMD EPYC)."]}